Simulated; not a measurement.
{"formula": "Sr2Pd5As3", "space_group": "Ibam", "property": "Bader charges", "method": {"name": "r²SCAN, with Bader's analysis of the density", "program": "our DFT code", "known_error": "In our tests on over 100 crystals, our DFT code's and VASP's mean charges of an element differed by 0.01 e in the median, and by about 0.3 e at most, in perchlorates, where our DFT code's match a calculation with all the electrons."}, "notes": ["Sites are numbered by element in the order of the structure's list, and are given only where an element's atoms differ by 0.05 e or more.", "A Bader charge is not an oxidation state: in a salt it's usually smaller, and in an alloy it also counts how the atoms share the space.", "Our own script averages the atoms' charges, and gives any maximum of the density on a bond between two like atoms of a non-metal or metalloid to those atoms.", "Electrons between the atoms, as in an electride, count as an atom's unless the density has a maximum there."], "values": {"mean_charges_e": {"Sr": 1.44, "Pd": -0.4, "As": -0.3}, "charges_of_unlike_sites_e": {"Pd1": -0.28, "Pd2": -0.4, "Pd3": -0.46, "As1": -0.25, "As2": -0.32}, "mean_basin_volumes_Å3": {"Sr": 18.2, "Pd": 20.4, "As": 20.5}}, "structure": {"cell": {"a": 9.996, "b": 12.527, "c": 6.389}, "sites": [["Sr", "8j", 0.2449, 0.3728, 0], ["Pd", "4a", 0, 0, 0.25], ["Pd", "8g", 0, 0.2262, 0.25], ["Pd", "8j", 0.1191, 0.6179, 0], ["As", "4b", 0.5, 0, 0.25], ["As", "8j", 0.1339, 0.1222, 0]], "relaxed_in": "r²SCAN", "starting_structure": "a calculated one from the Alexandria database"}, "ground_state": {"method": "r²SCAN", "program": "our DFT code", "energy_above_hull_meV_per_atom": 50, "magnetic_order": "none"}, "run_times": {"this_property": ["Our DFT code, r²SCAN single point with Bader charges (20 atoms, 256 k-points): 68 s on 16 vCPUs (Intel Xeon)."]}}